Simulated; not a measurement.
{"formula": "ThB4O8", "space_group": "C2/c", "property": "band gap under pressure", "method": {"name": "r²SCAN, from cells of slightly less and more volume with the shape and atoms relaxed, at 0 K", "program": "dft", "known_error": "In our tests of r²SCAN on nine mostly stiff crystals without moments, the gap's dE/d ln V was on average 1.0 eV from the measured one and its dE/dP 7 meV per GPa, though a soft crystal's error per GPa can be many times that."}, "notes": ["The slopes leave out spin–orbit coupling, which can change them.", "The remaining notes are on the crystal's structure and ground state.", "The gap in r²SCAN is typically 20 to 30% too narrow, by our tests."], "values": {"gap_slope_with_pressure_meV_per_GPa": 27.8, "gap_slope_with_log_volume_eV": -4.62, "least_direct_gap_slope_with_log_volume_eV": -5.75, "hydrostatic_bulk_modulus_GPa": 166}, "structure": {"cell": {"a": 16.124, "b": 4.202, "c": 7.317, "beta": 114.66}, "sites": [["Th", "4e", 0, 0.1904, 0.25], ["B", "8f", 0.1413, 0.3104, 0.9924], ["B", "8f", 0.196, 0.1977, 0.7046], ["O", "8f", 0.0523, 0.237, 0.9873], ["O", "8f", 0.133, 0.1973, 0.798], ["O", "8f", 0.1572, 0.3504, 0.5109], ["O", "8f", 0.2161, 0.1444, 0.1676]], "relaxed_in": "r²SCAN", "starting_structure": "a calculated one from the Materials Project"}, "ground_state": {"method": "r²SCAN", "program": "dft", "energy_above_hull_meV_per_atom": 0, "band_gap_eV": 5.16, "band_gap_with_spin_orbit_eV": 5.11, "magnetic_order": "none"}, "notes_on_the_results": {"notes": ["With 2% less and more volume (steps of 0.02 in ln V), and the shape and atoms relaxed, the pressure changes by +3.51 and −3.15 GPa, which is a bulk modulus of 166 GPa. Each 1% of volume changes a by 0.24%, b by 0.35% and c by 0.41%, and the angles too.", "The r²SCAN gap changes by +97 meV when squeezed and by −88 meV when stretched, so dE/d ln V is −4.62 eV and dE/dP is 27.8 meV per GPa.", "The least direct gap changes by +121 meV when squeezed and by −109 meV when stretched, so its dE/d ln V is −5.75 eV and its dE/dP is 34.5 meV per GPa."]}, "run_times": {"this_property": ["r²SCAN relaxation in a fixed cell, 7 runs (26 atoms, 160 k-points): from 12 s (2 steps) to 28 s (5 steps) on 16 vCPUs (AMD EPYC), summing to 2.6 min.", "r²SCAN single point with band energies, 3 runs (26 atoms, 48 k-points, bands at 45 k-points): 9 to 10 s each on 16 vCPUs (AMD EPYC), summing to 28 s.", "Together these used 49 vCPU-minutes."]}}